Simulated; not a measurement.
{"formula": "Ac2GeTe", "space_group": "R-3m", "property": "relaxed structure and formation energy", "method": {"name": "r²SCAN+rVV10", "program": "dft", "known_error": "On compounds with a large volume per atom in our tests, it missed measured formation enthalpies by 0.06 eV per atom and volumes by 1.7% on average."}, "notes": ["A learned potential took the relaxation's first steps, and DFT finished it. No distortion of lower symmetry was looked for, except any that an order of spins or orbitals brings, so the crystal may be unstable against one.", "The values with spin–orbit coupling rest on a further run, with no atom moved. All the others leave it out.", "The hull is built from a list of measured and predicted phases of these elements, in the same method. Most of those were relaxed by a learned potential and then loosely by DFT, which in a few left the potential's cell as it was.", "The formation energy is relative to fcc Ac, diamond Ge and trigonal Te.", "Our list of phases has no other structure of this formula, so none was compared.", "Actinium has no stable isotope, so this crystal is radioactive."], "caution": "Some of these results are doubtful; see the notes after them.", "values": {"formation_energy_eV_per_atom": -1.449, "energy_above_hull_meV_per_atom": 0, "cohesive_energy_eV_per_atom": 5.01, "band_gap_eV": 0.0, "states_at_fermi_level_per_eV_per_atom": 0.05, "unenhanced_sommerfeld_coefficient_mJ_per_K2_per_mol_of_atoms": 0.12, "density_g_per_cm3": 7.45, "volume_Å3_per_atom": 36.47, "magnetic_order": "none", "formation_energy_with_spin_orbit_eV_per_atom": -1.445, "band_gap_with_spin_orbit_eV": 0.0, "states_at_fermi_level_with_spin_orbit_per_eV_per_atom": 0.05, "dimensions_of_bonding": 3, "is_polar": false, "nearest_neighbours_Å": {"Ac–Ge": 3.2, "Ac–Te": 3.45}, "neighbours": {"Ac": "3 Ge at 3.20 Å and 3 Te at 3.45 Å", "Ge": "6 Ac at 3.20 Å [octahedron, angles 86 to 94°]", "Te": "6 Ac at 3.45 Å [TeAc₆ octahedron, angles 85 to 95°]"}, "lowest_mixture_of_other_formulas": [{"formula": "Ac3GeTe2", "space_group": "Fddd", "share_of_atoms": 0.75, "formation_energy_eV_per_atom": -1.609, "structure_is_by_analogy": true}, {"formula": "Ac4Ge3", "space_group": "I-43d", "share_of_atoms": 0.159, "formation_energy_eV_per_atom": -0.879, "structure_is_by_analogy": true}, {"formula": "Ac3Ge5", "space_group": "Fdd2", "share_of_atoms": 0.091, "formation_energy_eV_per_atom": -0.799, "structure_is_by_analogy": true}], "energy_above_that_mixture_meV_per_atom": -30}, "structure": {"cell": {"a": 4.657, "c": 23.304}, "sites": [["Ac", "6c", 0, 0, 0.2592], ["Ge", "3a", 0, 0, 0], ["Te", "3b", 0, 0, 0.5]], "relaxed_in": "r²SCAN+rVV10", "before_relaxation": {"source": "a calculated one from the Alexandria database", "space_group": "R-3m", "cell": {"a": 4.669, "c": 23.359}, "sites": [["Ac", "6c", 0, 0, 0.2588], ["Ge", "3a", 0, 0, 0], ["Te", "3b", 0, 0, 0.5]]}}, "notes_on_the_results": {"notes": ["The states at the Fermi level are averaged over about 0.1 eV. Its bands overlap so little that this average may be what gives it most of them, so they and the Sommerfeld coefficient are only rough.", "Through its 3 Te, Ac shares edges with 3 Ac, and corners with 9 Ac (Ac–Te–Ac 85 to 180°). That count leaves out Ge.", "The relaxed crystal is itself among the listed phases, one from Alexandria.", "No lower state came from starting with parallel spins.", "Any gap is under 0.05 eV, as the valence and conduction bands touch or nearly do.", "With spin–orbit coupling it has no gap, as the valence and conduction bands overlap by at least 0.02 eV. Without it there is none, as they overlap by at least 0.02 eV. The two overlaps come from different k-points, so a change in them needn't all be the coupling's.", "Its bands, in r²SCAN+rVV10, touch or overlap only slightly, and that functional can close a real gap."]}, "run_times": {"relaxation_and_ground_state": ["The learned potential PET-MAD, first guess at the structure, which DFT may not use (4 atoms): 16 s on 4 vCPUs (Intel Xeon).", "r²SCAN+rVV10 single point, 4 runs (4 atoms): from 15 s (256 k-points, light settings) to 40 s (256 k-points, spin-polarised, light settings) on 4 vCPUs (Intel Xeon), summing to 1.9 min.", "r²SCAN+rVV10 relaxation (4 atoms, 256 k-points, 8 steps): 2.1 min on 4 vCPUs (Intel Xeon).", "r²SCAN+rVV10 relaxation (4 atoms, 1,372 k-points, 4 steps): 18 s on 16 vCPUs (AMD EPYC).", "r²SCAN+rVV10 single point with band energies, 2 runs (4 atoms, 338 k-points): 38 s (bands at 8 k-points) and 57 s (bands at 154 k-points) on 4 vCPUs (Intel Xeon).", "r²SCAN+rVV10 single point with band energies (4 atoms, 338 k-points, bands at 522 k-points): 19 s on 16 vCPUs (Intel Xeon).", "r²SCAN+rVV10 single point with density of states (4 atoms, 1,323 k-points): 19 s on 16 vCPUs (Intel Xeon).", "r²SCAN+rVV10+SOC single point with density of states (4 atoms, 1,323 k-points): 2.3 min on 16 vCPUs (Intel Xeon).", "r²SCAN+rVV10+SOC single point with band energies (4 atoms, 1,323 k-points, bands at 10 k-points): 78 s on 16 vCPUs (Intel Xeon).", "Together these used 97 vCPU-minutes."]}}